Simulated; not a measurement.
{"formula": "GdRu3B2", "space_group": "P6/mmm", "property": "Bader charges", "method": {"name": "r²SCAN, with Bader's analysis of the density", "program": "our DFT code", "known_error": "In our tests on over 100 crystals, our DFT code's and VASP's mean charges of an element differed by 0.01 e in the median, and by about 0.3 e at most, in perchlorates, where our DFT code's match a calculation with all the electrons."}, "notes": ["A Bader charge is not an oxidation state: in a salt it's usually smaller, and in an alloy it also counts how the atoms share the space.", "Our own script averages the atoms' charges, and gives any maximum of the density on a bond between two like atoms of a non-metal or metalloid to those atoms.", "Electrons between the atoms, as in an electride, count as an atom's unless the density has a maximum there.", "The remaining notes are on the crystal's structure and ground state.", "r²SCAN can choose the wrong magnetic order in a metal."], "structure": {"cell": {"a": 5.495, "c": 3.019}, "sites": [["Gd", "1a", 0, 0, 0], ["Ru", "3g", 0.5, 0, 0.5], ["B", "2c", "1/3", "2/3", 0]], "relaxed_in": "r²SCAN", "starting_structure": "a measured one from the Crystallography Open Database"}, "values": {"mean_charges_e": {"Gd": 1.51, "Ru": -0.3, "B": -0.31}, "mean_basin_volumes_Å3": {"Gd": 15.7, "Ru": 15.8, "B": 8.0}}, "ground_state": {"method": "r²SCAN", "program": "our DFT code", "energy_above_hull_meV_per_atom": 6, "magnetic_order": "ferromagnetic"}, "run_times": {"this_property": ["Our DFT code, r²SCAN single point with Bader charges (6 atoms, 1,296 k-points, spin-polarised): 72 s on 4 vCPUs (AMD EPYC)."]}}